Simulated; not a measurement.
{"formula": "Rb2HgZr3O8", "space_group": "R3m", "property": "electric field gradients and quadrupole couplings", "method": {"name": "r²SCAN", "program": "dft", "known_error": "These runs use's own PAW data, which differ from the ground state's."}, "notes": ["The gradients are for atoms at rest. Vzz is the tensor's principal value of largest size. A coupling is the size of eQVzz/h, for the isotope's tabulated quadrupole moment Q (Stone, IAEA, INDC(NDS)-0833, 2021). A site's number counts its element's sites in the structure's order.", "Spin–orbit coupling is left out, which can move the gradients at and beside Hg. In our tests it moved some heavy elements' by next to nothing, and Bi's in Bi₂Se₃ by over half.", "We haven't compared a gradient at Hg with measurement, so the known error doesn't cover it.", "The remaining notes are on the crystal's structure and ground state.", "The gap in r²SCAN is typically 20 to 30% too narrow, by our tests."], "values": {"sites": {"Rb1": {"Vzz_1e21_V_per_m2": -13.6, "asymmetry": 0.0, "isotope": "87Rb", "quadrupole_coupling_size_MHz": 43.9, "highest_NQR_line_MHz": 21.9}, "Rb2": {"Vzz_1e21_V_per_m2": -9.53, "asymmetry": 0.0, "isotope": "87Rb", "quadrupole_coupling_size_MHz": 30.8, "highest_NQR_line_MHz": 15.4}, "Hg": {"Vzz_1e21_V_per_m2": 65.5, "asymmetry": 0.0, "Vzz_axis": "along c", "isotope": "201Hg", "quadrupole_coupling_size_MHz": 613, "highest_NQR_line_MHz": 306}, "Zr": {"Vzz_1e21_V_per_m2": 12.3, "asymmetry": 0.53, "isotope": "91Zr", "quadrupole_coupling_size_MHz": 52.2, "highest_NQR_line_MHz": 14.9}, "O1": {"Vzz_1e21_V_per_m2": -1.8, "asymmetry": 0.0, "isotope": "17O", "quadrupole_coupling_size_MHz": 1.11, "highest_NQR_line_MHz": 0.334}, "O2": {"Vzz_1e21_V_per_m2": -0.81, "asymmetry": 0.0, "isotope": "17O", "quadrupole_coupling_size_MHz": 0.501, "highest_NQR_line_MHz": 0.15}, "O3": {"Vzz_1e21_V_per_m2": 1.41, "asymmetry": 0.77, "isotope": "17O", "quadrupole_coupling_size_MHz": 0.873, "highest_NQR_line_MHz": 0.24}, "O4": {"Vzz_1e21_V_per_m2": 6.98, "asymmetry": 0.14, "isotope": "17O", "quadrupole_coupling_size_MHz": 4.32, "highest_NQR_line_MHz": 1.29}}}, "structure": {"cell": {"a": 6.575, "c": 20.355}, "sites": [["Rb", "3a", 0, 0, 0], ["Rb", "3a", 0, 0, 0.3609], ["Hg", "3a", 0, 0, 0.5581], ["Zr", "9b", 0.1688, 0.8312, 0.8308], ["O", "3a", 0, 0, 0.2191], ["O", "3a", 0, 0, 0.7823], ["O", "9b", 0.1504, 0.8496, 0.1158], ["O", "9b", 0.1882, 0.8118, 0.5557]], "relaxed_in": "r²SCAN", "starting_structure": "a calculated one from the Alexandria database"}, "ground_state": {"method": "r²SCAN", "program": "dft", "energy_above_hull_meV_per_atom": 83, "magnetic_order": "none"}, "run_times": {"this_property": ["r²SCAN single point with electric field gradients (14 atoms, 196 k-points): 39 s on 4 vCPUs (Intel Xeon)."]}}